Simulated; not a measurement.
{"formula": "Ca2Ir2Sb", "space_group": "C2/c", "property": "optical response and colour of a metal", "method": {"name": "r²SCAN", "program": "dft", "known_error": "In our tests on 21 metals, its reflectance near 633 nm missed the measured one by 4 percentage points in the median, but by 19 to 28 in copper, TiN and AuAl₂, and in an earlier test by 38 in VN."}, "notes": ["The spectrum is that of independent particles, without local fields or spin–orbit coupling. The free electrons' damping isn't calculated, but taken as 0.1 eV. The transitions between bands are smeared by 0.1 eV, and their lifetimes, which would smooth peaks and dips, are left out.", "A reflectance is a flat surface's at normal incidence, and the colour is that of its mirror reflection in daylight. They and ε are means over polarisations. The film is free-standing and has that mean ε, and the sunlight is AM1.5G. The sphere is far smaller than the wavelength, and a value for a range is a mean over photon energy.", "The lowest plasmon is taken as the first energy at which ε₁ rises through zero with an ε₂ under 2, or under 5 if that zero is sharp. The strongest peak of energy loss can lie far higher. Over 8 eV ε₁ often grazes zero, so the plasmon can be many eV wide, and another zero could have counted. Its energy hasn't been tested against measurement."], "structure": {"cell": {"a": 9.922, "b": 5.708, "c": 7.969, "beta": 102.36}, "sites": [["Ca", "8f", 0.1472, 0.1429, 0.1474], ["Ir", "8f", 0.14, 0.3603, 0.4987], ["Sb", "4e", 0, 0.6273, 0.25]], "relaxed_in": "r²SCAN", "starting_structure": "a calculated one from the Alexandria database"}, "values": {"unscreened_plasma_energy_of_free_electrons_eV": 2.62, "least_unscreened_plasma_energy_over_polarisations_eV": 1.69, "polarisation_of_plasmon_and_onset": "in the direction in which the crystal conducts best", "lowest_plasmon_eV": 13.14, "interband_onset_eV": null, "reflectance_percent": {"450 nm": 45, "550 nm": 42, "633 nm": 43, "650 nm": 43}, "permittivity_at_633_nm": {"ε1": 4.8, "ε2": 14}, "interband_ε2": {"0.5 eV": 35, "0.75 eV": 24, "1 eV": 19, "1.25 eV": 16, "1.5 eV": 18, "2 eV": 14, "3 eV": 12, "5 eV": 6.5}, "colour_CIELAB": {"L*": 71, "a*": 1, "b*": -2, "C*": 2}, "sunlight_absorbed_by_an_opaque_piece_percent": 53, "daylight_through_a_10_nm_film_percent": 33, "width_of_hyperbolic_range_eV": 0.0, "absorption_of_a_small_sphere_in_water_um2_per_um3": {"400 to 700 nm": 14, "700 to 1350 nm": 6.1}, "mean_interband_ε2_from_800_to_2500_nm": 21}, "ground_state": {"method": "r²SCAN", "program": "dft", "energy_above_hull_meV_per_atom": 77, "magnetic_order": "none"}, "notes_on_the_results": {"notes": ["The free electrons' plasma energy is 2.62 eV (3.8 at 34° from c, 1.8 at 46° from a and 1.7 along b). The plasmon is given for light polarised in the direction in which the crystal conducts best. That polarisation's ε₁ first rises through zero at 1.46 eV, but with an ε₂ of 17 that is too damped to count as a plasmon. The lowest zero that is sharp, or has little loss, is the plasmon at 13.14 eV.", "For light polarised in the direction in which the crystal conducts best, the ε₂ of the transitions between bands is already over 1 at 0.3 eV, the lowest energy that is looked at, so no onset is given. A clear window, in which it stays under 1 just above the plasmon, is looked for only where the plasmon lies under 5 eV.", "At 633 nm, by axis, ε is 1.6 + 14i at 18° from a, 4.9 + 20i at 30° from c and 8.0 + 8.5i along b. Depending on the polarisation, the reflectance runs from 34 to 53%, a contrast of 19 points.", "The absorption of a small sphere of it in water has no strong, clear peak between 0.5 and 5 eV, but rises to 70 μm² per μm³ by 5 eV. The sphere's plasmon needs ε₁ near −3.5 and a small ε₂.", "From 4.49 eV to 7.05 eV, ε₁ is negative for one polarisation and positive for another, and that is the widest of several such stretches. But to count as hyperbolic it has to be larger in size than ε₂ in both, and no such range is 0.05 eV wide. Within that stretch it comes nearest at 6.45 eV, where ε is −1.6 + 6.4i at 32° from c and 1.4 + 5.6i along b."]}, "run_times": {"this_property": ["r²SCAN single point with independent-particle optics (10 atoms, 300 k-points, 150-point k-mesh for the optics, 173 bands, k·p interpolation between the k-points): 74 s on 16 vCPUs (AMD EPYC)."]}}